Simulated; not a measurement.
{"formula": "AsP2", "space_group": "C2/m", "property": "lattice thermal conductivity", "of": {"temperature_K": 300}, "method": {"name": "harmonic phonons by finite displacements in r²SCAN+rVV10", "program": "Our DFT code for the forces and phonopy 4.13 for the interpolation, with our own scripts for the force constants and sums", "known_error": "In our tests of r²SCAN, 11 of 136 crystals with a measured structure had an imaginary mode, and in 7 crystals whose lowest mode was at 20i to 73i cm⁻¹, VASP's lay within 9 cm⁻¹ of it."}, "notes": ["The electrons are smeared by 0.15 eV, which weakens any anomaly that comes from the Fermi surface.", "In a metal an imaginary mode can depend on the functional: in our test on a compound without moments, one of about 70i cm⁻¹ in r²SCAN was a real 75 in PBEsol.", "The k-points can move a metal's low modes far: in our tests a denser mesh raised one by half in one metal, and made a large imaginary one real in another.", "Wavevectors q are in the reciprocal axes of the conventional cell."], "caution": "Some of these results are doubtful; see the notes after them.", "values": {"conductivity_W_per_m_K": null}, "structure": {"cell": {"a": 13.883, "b": 3.142, "c": 8.013, "beta": 127.44}, "sites": [["As", "4i", 0.111, 0, 0.1006], ["P", "4i", 0.1162, 0, 0.8132], ["P", "4i", 0.4809, 0, 0.618]], "relaxed_in": "r²SCAN+rVV10", "starting_structure": "a calculated one from the Alexandria database"}, "ground_state": {"method": "r²SCAN+rVV10", "program": "our DFT code", "energy_above_hull_meV_per_atom": 123, "magnetic_order": "none"}, "notes_on_the_results": {"notes": ["No conductivity was calculated, since the Boltzmann equation needs every phonon to be real.", "The imaginary modes weren't calculated again with more k-points, although too few can make one where the bands are steep.", "There are imaginary modes at 6 of the 12 wavevectors that were calculated. The lowest calculated mode is 213i cm⁻¹ at q = (1/2, 1/2, 0). It has 98% of its kinetic energy on As, and moves the atoms mostly along b. As moves furthest. So the crystal, as calculated, would distort at 0 K, unless zero-point motion prevents it. Heat can make such a structure stable, which harmonic phonons can't show."]}, "run_times": {"this_property": ["Our DFT code, r²SCAN+rVV10 single point, 92 runs: from 9 s (6 atoms, 648 k-points) to 2.7 min (36 atoms, 108 k-points) on 16 vCPUs, summing to 94 min.", "phonopy, phonon spectrum and thermal properties from given force constants (6 atoms): 2 s on 4 vCPUs (AMD EPYC).", "phonopy, phonon density of states from given force constants (6 atoms): 2 s on 4 vCPUs (AMD EPYC).", "Together these used 25 vCPU-hours."]}}